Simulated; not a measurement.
{"formula": "CuS2F", "space_group": "C222_1", "property": "Seebeck coefficient against doping and temperature", "of": {"carriers": "electrons"}, "method": {"name": "Boltzmann equation at a constant relaxation time, on HSE06's bands with spin–orbit coupling, as our own script fitted them to its levels and r²SCAN's", "program": "The DFT code and BoltzTraP2 26.3.1", "known_error": "In our tests on five undoped semimetals at 300 K, it had the wrong sign in two, and missed the measured coefficients by 8 to 79 μV/K, while it gave another, Fe₂VAl, a false gap of about 1 eV. In later tests with the DFT code on ScAs and WSi₂, whose bands overlap by over 1 eV, it had the right signs, and missed their small coefficients by up to 7 μV/K. Our only test on a doped crystal whose bands overlap by over 0.1 eV in r²SCAN was Cu₃SbSe₄, which is really a semiconductor, and there it missed measured coefficients by up to 370 μV/K."}, "notes": ["Each mass is that of one parabolic band with as many electrons and the same conductivity or Seebeck coefficient. Those are of the electrons alone, and count the undoped crystal's own among them.", "The values without an axis are for grains of all orientations side by side.", "While one sign of carrier conducts, the coefficient depends on how the relaxation time changes with energy, and not on its length. The second set of values has scattering in proportion to the density of states, which in doped crystals missed measurements by more, nearly always falling short, and sometimes had the wrong sign. Among undoped semimetals it had the measured sign in CoSi, NbP, NbAs, TaAs and ScAs, but on r²SCAN's bands not in Fe₂VAl.", "Doping only moves the Fermi level in the static crystal's bands, which is crude at 10²¹ per cm³. Phonon drag and polarons are left out, and whether the crystal can be so doped or so heated isn't calculated."], "caution": "Some of these results are doubtful; see the notes after them.", "structure": {"cell": {"a": 7.384, "b": 6.614, "c": 5.152}, "sites": [["Cu", "4a", 0.1818, 0, 0], ["S", "8c", 0.1278, 0.3584, 0.7884], ["F", "4b", 0, 0.0987, 0.25]], "relaxed_in": "r²SCAN+rVV10", "starting_structure": "a calculated one from the Alexandria database"}, "values": {"net_doping_per_cm3": [1e+18, 1e+19, 1e+20, 1e+21], "seebeck_coefficient_microvolt_per_K": {"300 K": [-2, -2, -3, -10], "600 K": [-3, -4, -5, -20], "900 K": [-6, -7, -9, -28]}, "seebeck_coefficient_with_scattering_by_density_of_states_microvolt_per_K": {"300 K": [4, 4, 3, -7], "600 K": [7, 7, 5, -12], "900 K": [7, 7, 5, -12]}, "seebeck_coefficient_by_axis_microvolt_per_K": {"a": {"300 K": [-9, -9, -10, -17], "600 K": [-15, -16, -18, -32], "900 K": [-22, -22, -25, -43]}, "b": {"300 K": [10, 10, 10, 3], "600 K": [19, 19, 18, 4], "900 K": [26, 25, 24, 4]}, "c": {"300 K": [-15, -15, -15, -17], "600 K": [-30, -30, -30, -33], "900 K": [-44, -44, -45, -47]}}, "conductivity_over_relaxation_time_1e18_per_ohm_m_s": {"300 K": [60, 60, 60, 70], "600 K": [61, 61, 62, 71], "900 K": [63, 63, 64, 73]}, "conductivity_over_relaxation_time_by_axis_1e18_per_ohm_m_s": {"a": {"300 K": [36, 36, 37, 51], "600 K": [38, 38, 38, 52], "900 K": [40, 40, 41, 54]}, "b": {"300 K": [86, 86, 84, 72], "600 K": [88, 88, 86, 74], "900 K": [90, 90, 88, 78]}, "c": {"300 K": [58, 58, 60, 87], "600 K": [59, 59, 61, 88], "900 K": [60, 61, 63, 89]}}, "undoped_seebeck_coefficient_microvolt_per_K": {"300 K": -2, "600 K": -3, "900 K": -6}, "undoped_seebeck_coefficient_with_scattering_by_density_of_states_microvolt_per_K": {"300 K": 4, "600 K": 7, "900 K": 7}, "undoped_seebeck_coefficient_by_axis_microvolt_per_K": {"a": {"300 K": -9, "600 K": -15, "900 K": -22}, "b": {"300 K": 10, "600 K": 19, "900 K": 26}, "c": {"300 K": -15, "600 K": -30, "900 K": -44}}, "undoped_conductivity_over_relaxation_time_1e18_per_ohm_m_s": {"300 K": 60, "600 K": 61, "900 K": 63}, "undoped_conductivity_over_relaxation_time_by_axis_1e18_per_ohm_m_s": {"a": {"300 K": 36, "600 K": 38, "900 K": 40}, "b": {"300 K": 86, "600 K": 88, "900 K": 90}, "c": {"300 K": 58, "600 K": 59, "900 K": 60}}, "undoped_carriers_of_each_sign_per_cm3": {"300 K": 5.3e+20, "600 K": 5.5e+20, "900 K": 5.9e+20}, "fermi_level_above_the_conduction_band_bottom_eV": {"300 K": [0.48, 0.48, 0.5, 0.66], "600 K": [0.47, 0.48, 0.49, 0.66], "900 K": [0.47, 0.47, 0.49, 0.66]}, "conductivity_mass_in_electron_masses": {"300 K": [0.47, 0.47, 0.48, 0.54], "600 K": [0.48, 0.48, 0.49, 0.55], "900 K": [0.49, 0.49, 0.5, 0.56]}, "seebeck_mass_in_electron_masses": {"300 K": [0.64, 0.64, 0.66, 0.8], "600 K": [0.64, 0.64, 0.66, 0.79], "900 K": [0.65, 0.66, 0.67, 0.79]}, "highest_power_factor_over_relaxation_time_1e10_W_per_m_K2_s": {"300 K": 0.69, "600 K": 2.8, "900 K": 5.8}, "doping_at_that_power_factor_per_cm3": {"300 K": 1e+21, "600 K": 1e+21, "900 K": 1e+21}, "seebeck_coefficient_at_that_power_factor_microvolt_per_K": {"300 K": -10, "600 K": -20, "900 K": -28}, "overlap_of_these_bands_eV": 0.81}, "ground_state": {"method": "r²SCAN+rVV10", "program": "dft", "energy_above_hull_meV_per_atom": 36, "magnetic_order": "none"}, "notes_on_the_results": {"notes": ["The bands are r²SCAN's, corrected by a fit to HSE06's own levels at 66 k-points. Near the edges the fit misses a point that is left out of it by about 11 meV, on average.", "The bands have an overlap of 0.81 eV, against an overlap of 0.97 eV in r²SCAN with spin–orbit coupling. A narrow gap or an overlap can change much with the method, and these results with it.", "Within 0.3 eV of their bottom, the conduction bands have minima at a point near k = (0.17, 0, 0) (2 valleys). Here k is in the reciprocal axes of the conventional cell. Valleys with a barrier of under 15 meV between them count as one.", "BoltzTraP2 interpolated the bands from 799 k-points that symmetry leaves distinct, and misses further points in and around the overlap by about 1 meV.", "If the real crystal has a gap, even HSE06 may leave it too narrow or closed, since the structure was relaxed without one, which can move the bonds that set it.", "The undoped crystal's own electrons and holes change the coefficient by 10 μV/K or more up to 10²¹ per cm³ at 300 K, up to 10²¹ at 600 K and up to 10²¹ at 900 K, and the second set's often at heavier doping and lower temperature too. Those values hang on the overlap, and on giving electrons and holes the same relaxation time.", "The undoped values hang on the overlap, and the coefficient above all on the assumption that electrons and holes have the same relaxation time. At 300, 600 and 900 K the two sets disagree even in its sign, so the bands alone don't settle it.", "The highest power factor is sought among the dopings of 10¹⁷ to 10²¹ per cm³ that give the coefficient the carriers' own sign, and leave the Fermi level within 0.5 eV of the overlap. At 300, 600 and 900 K it is still rising at one of those limits. At 300, 600 and 900 K its coefficient is under 100 μV/K in size, so the carriers' own conduction of heat would leave a poor thermoelectric.", "The remaining notes are on the crystal's structure and ground state.", "The crystal's strongest bonds, judged by their lengths, formed layers before its relaxation, and now form a three-dimensional network."]}, "run_times": {"this_property": ["r²SCAN single point, 2 runs (8 atoms): 10 s (105 k-points) and 31 s (700 k-points) on 4 vCPUs (Intel Xeon).", "r²SCAN single point with band energies (8 atoms, 360 k-points, bands at 275 k-points): 12 s on 16 vCPUs (Intel Xeon).", "r²SCAN+SOC single point with band energies, 11 runs (8 atoms, 392 k-points): from 24 s (bands at 19 k-points) to 55 s (bands at 143 k-points) on 16 vCPUs, summing to 6.9 min.", "Gaussian-process model of a hybrid's correction to the bands, 4 runs: 2 s each on 4 vCPUs (AMD EPYC), summing to 8 s.", "HSE06+SOC single point with band energies, 3 runs (8 atoms, 48 k-points, light settings): from 75 s (bands at 16 k-points) to 2.0 min (bands at 20 k-points) on 16 vCPUs, summing to 4.7 min.", "BoltzTraP2, band interpolation and Boltzmann transport (8 atoms, 12 bands, 799 irreducible k-points): 29 s on 4 vCPUs (AMD EPYC).", "BoltzTraP2, band interpolation and search for valleys (8 atoms, 12 bands, 799 irreducible k-points): 24 s on 4 vCPUs (AMD EPYC).", "Together these used 3.3 vCPU-hours."]}}